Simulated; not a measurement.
{"formula": "CoTiF6", "space_group": "R-3", "property": "infrared spectrum", "method": {"name": "r²SCAN+U (U = 2.3 eV on Co and 1.4 eV on Ti), from the harmonic vibrations at Γ and the Born charges, with those charges from Berry phases, and with the electronic permittivity in HSE06", "program": "dft", "known_error": "In our tests of r²SCAN on 200 measured infrared and Raman lines of 41 crystals, half of the frequencies were within 1.6% and nine in ten within 7%, soft ones worst, but no intensity was compared with a measurement; none of those tests was on a magnet."}, "notes": ["In our tests HSE06's electronic permittivity was 5% below the measured one in MnO, and 7 to 25% below PBEsol+U's in four oxides.", "By symmetry, the optical modes are 3Ag + 3Eg, seen in Raman spectra alone; and 4Au + 4Eu, seen in infrared spectra alone.", "Only a few kinds of bond are examined in naming a mode's motion, so it may also stretch others.", "The magnetic order has less symmetry than the atoms, and the modes are averaged over its domains, so any splitting that it causes is left out.", "The lines are at their harmonic, transverse frequencies. Stability away from Γ wasn't calculated. Intensities are areas, averaged over directions and for a mole of the formula as it's written. A relative one has the largest as 100, and is null where symmetry forbids the line. Brackets give the direction of the field that is absorbed. Only the main shares of the kinetic energy are given.", "The remaining notes are on the crystal's structure and ground state.", "In our tests on five chlorides and bromides, the gap in r²SCAN with a U was up to 1.5 eV too narrow. We have tested no fluoride, whose gap may be several eV too narrow.", "r²SCAN+U can choose the wrong magnetic order, or give one to a crystal that really has none."], "values": {"infrared_active_lines": 8, "strongest_line_cm-1": 541, "its_intensity_km_per_mol": 1919, "total_intensity_km_per_mol": 3814, "highest_polar_longitudinal_frequency_cm-1": 720, "lines": [{"frequency_cm-1": 105, "symmetry": "Eg", "relative_intensity": null, "raman_active": true, "kinetic_energy": "F 100%"}, {"frequency_cm-1": 157, "symmetry": "Eu (⊥ c)", "relative_intensity": 2, "raman_active": false, "kinetic_energy": "F 95%"}, {"frequency_cm-1": 164, "symmetry": "Au (∥ c)", "relative_intensity": 7, "raman_active": false, "kinetic_energy": "F 61%, Co 39%"}, {"frequency_cm-1": 182, "symmetry": "Ag", "relative_intensity": null, "raman_active": true, "kinetic_energy": "F 100%"}, {"frequency_cm-1": 218, "symmetry": "Eu (⊥ c)", "relative_intensity": 19, "raman_active": false, "kinetic_energy": "F 46%, Co 40%"}, {"frequency_cm-1": 225, "symmetry": "Au (∥ c)", "relative_intensity": 8, "raman_active": false, "kinetic_energy": "F 83%"}, {"frequency_cm-1": 281, "symmetry": "Ag", "relative_intensity": null, "raman_active": true, "kinetic_energy": "F 100%"}, {"frequency_cm-1": 297, "symmetry": "Eg", "relative_intensity": null, "raman_active": true, "kinetic_energy": "F 100%"}, {"frequency_cm-1": 340, "symmetry": "Au (∥ c)", "relative_intensity": 0, "raman_active": false, "kinetic_energy": "F 44%, Ti 30%, Co 27%"}, {"frequency_cm-1": 352, "symmetry": "Eu (⊥ c)", "relative_intensity": 9, "raman_active": false, "kinetic_energy": "F 42%, Ti 30%, Co 28%"}, {"frequency_cm-1": 465, "symmetry": "Eg", "relative_intensity": null, "raman_active": true, "kinetic_energy": "F 100%", "motion": "stretches Ti–F"}, {"frequency_cm-1": 541, "symmetry": "Au (∥ c)", "relative_intensity": 54, "raman_active": false, "kinetic_energy": "F 61%, Ti 39%", "motion": "stretches Ti–F"}, {"frequency_cm-1": 541, "symmetry": "Eu (⊥ c)", "relative_intensity": 100, "raman_active": false, "kinetic_energy": "F 65%, Ti 35%", "motion": "stretches Ti–F"}, {"frequency_cm-1": 646, "symmetry": "Ag", "relative_intensity": null, "raman_active": true, "kinetic_energy": "F 100%", "motion": "stretches Ti–F"}]}, "structure": {"cell": {"a": 5.193, "c": 13.442}, "sites": [["Co", "3a", 0, 0, 0], ["Ti", "3b", 0, 0, 0.5], ["F", "18f", 0.0161, 0.4011, 0.2472]], "relaxed_in": "r²SCAN+U (U = 2.3 eV on Co and 1.4 eV on Ti)", "starting_structure": "a calculated one, made by putting other elements into a structure from the Materials Project or the Crystallography Open Database and relaxing it with the learned potential PET-OMat"}, "ground_state": {"method": "r²SCAN+U", "program": "dft", "energy_above_hull_meV_per_atom": 0, "magnetic_order": "antiferromagnetic"}, "notes_on_the_results": {"notes": ["The Born charges, as means over directions and each element's atoms, are 2.53 for Co, 4.83 for Ti and −1.23 for F. A line's dipole needn't follow from the mean Born charges, since their principal values run from −2.43 to −0.61 for F."]}, "run_times": {"this_property": ["r²SCAN+U finite-difference Γ-point phonons with their ground state (16 atoms, 60 k-points, spin-polarised): 13 min on 16 vCPUs (Intel Xeon).", "r²SCAN+U single point with Berry-phase polarisation, 25 runs (16 atoms, 75 k-points, spin-polarised): 18 to 40 s each on 16 vCPUs (Intel Xeon), summing to 11 min.", "HSE06 single point (16 atoms, 18 k-points, spin-polarised): 2.4 min on 16 vCPUs (Intel Xeon).", "HSE06 DFPT permittivity and Born charges with their ground state (16 atoms, 18 k-points, further k-points of its own for the field's response, spin-polarised): 8.8 min on 16 vCPUs (Intel Xeon).", "Together these used 9.4 vCPU-hours."]}}